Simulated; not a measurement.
{"material": "amorphous Sb₃₂Te₅₀Se₁₈", "nominal_atomic_percent": {"Sb": 32.0, "Se": 18.0, "Te": 50.0}, "how_its_cells_were_made": "A learned potential (a NEP) cooled 6 melts of about 100 atoms (starting temperature 1200 K) at 0.7 to 2.1 K/ps, under 0.3 GPa, and another, PET-MAD, annealed them. VASP, in r²SCAN+rVV10 without spin, then relaxed each glass's atoms and volume at 0 K. The melts were cooled under a load, which was chosen to bring six trial glasses near their measured densities. So fast a quench leaves more disorder than a real glass has, and the composition may really crystallise or unmix.", "remarks": ["Some of these results are doubtful; see the notes after them."], "cell": "Number 5 of 5. One cell's values scatter about the glass's.", "atoms_in_the_cell": {"Sb": 32, "Se": 18, "Te": 50}, "structure": {"method": "A learned potential's quench, last relaxed in r²SCAN+rVV10 by our DFT code.", "cubic_cell_side_angstrom": 15.11, "positions_angstrom": {"Sb": [[10.37, 11.01, 0.93], [3.45, 12.33, 0.75], [10.06, 7.12, 6.25], [7.22, 6.96, 11.12], [5.85, 6.5, 3.74], [14.75, 3.84, 0.33], [5.6, 3.0, 6.01], [8.62, 9.96, 12.41], [2.69, 0.84, 2.73], [5.64, 9.99, 5.89], [15.11, 5.78, 10.89], [6.64, 9.73, 1.77], [4.31, 9.0, 11.34], [10.59, 3.32, 0.65], [1.72, 5.29, 3.71], [3.88, 0.95, 13.76], [2.36, 12.47, 5.28], [10.8, 0.55, 6.74], [12.88, 5.65, 3.61], [0.13, 14.05, 14.74], [0.65, 9.55, 12.04], [13.5, 9.31, 6.58], [3.87, 5.24, 8.65], [11.31, 9.05, 9.7], [6.14, 13.52, 4.32], [8.69, 3.97, 8.39], [9.59, 14.72, 2.93], [12.87, 12.01, 12.14], [11.08, 5.3, 11.22], [12.79, 0.62, 10.8], [7.84, 2.82, 12.67], [6.74, 2.46, 1.59]], "Se": [[14.91, 7.25, 3.78], [11.02, 7.6, 3.46], [5.21, 7.14, 12.84], [5.26, 7.51, 1.38], [2.05, 8.08, 10.31], [4.47, 11.13, 3.81], [10.91, 13.75, 5.0], [2.12, 1.86, 0.35], [7.42, 8.5, 4.58], [3.48, 7.72, 4.18], [5.82, 8.27, 9.34], [14.63, 14.03, 11.5], [10.17, 3.0, 10.38], [5.78, 5.49, 6.7], [9.2, 6.52, 8.83], [2.46, 13.41, 13.63], [7.61, 0.74, 4.36], [14.46, 7.44, 12.81]], "Te": [[14.34, 2.61, 9.23], [9.3, 10.96, 9.83], [1.04, 13.44, 2.29], [8.78, 1.09, 15.02], [12.63, 14.86, 1.78], [9.24, 5.25, 13.44], [12.42, 9.55, 2.51], [2.63, 7.87, 6.62], [14.06, 0.44, 5.46], [13.35, 3.94, 12.32], [2.49, 4.58, 11.72], [12.68, 5.76, 0.75], [15.06, 3.0, 3.05], [11.48, 3.62, 6.88], [8.04, 0.5, 7.57], [5.19, 12.61, 11.03], [7.2, 12.17, 6.68], [5.8, 11.07, 14.41], [11.57, 14.0, 8.87], [2.56, 9.44, 14.22], [3.96, 2.43, 8.26], [10.72, 9.84, 6.67], [4.29, 3.43, 3.43], [2.65, 11.02, 7.78], [8.8, 11.8, 3.1], [13.81, 10.44, 9.17], [12.81, 1.53, 14.77], [2.66, 12.7, 9.99], [8.92, 8.63, 0.48], [6.41, 4.31, 10.39], [14.12, 11.43, 14.63], [1.96, 1.85, 11.7], [8.23, 4.87, 1.93], [13.96, 11.46, 4.84], [10.92, 13.84, 12.89], [5.94, 0.16, 10.89], [5.02, 14.65, 1.45], [3.95, 14.76, 5.76], [9.65, 4.18, 4.59], [8.62, 14.79, 10.23], [12.65, 6.19, 7.02], [8.32, 12.47, 13.75], [1.39, 5.42, 7.08], [0.92, 8.29, 1.1], [11.28, 9.08, 12.71], [0.8, 1.69, 7.13], [5.49, 3.53, 14.25], [14.96, 13.28, 6.79], [2.11, 5.8, 0.86], [11.26, 2.16, 3.27]]}}, "density": {"method": "The volume that VASP's r²SCAN+rVV10 gave after the learned potential's quench.", "known_error": "It was about 4% under the measured density in 32 chalcogenide glasses and films.", "g_per_cm3": 5.63}, "thermal_conductivity": {"method": "Calculated by the harmonic theory of Allen and Feldman, in r²SCAN+rVV10 without spin, by our plane-wave PAW DFT code. That relaxed the cell's atoms again at its volume, to 0.003 eV/Å, and found its force constants by perturbation theory, at 300 eV and Γ. They were interpolated to 4×4×4 wavevectors, with the long-ranged forces of the Born charges. A mode's diffusivity sums its couplings to the others by the heat flux, and we gave that sum's delta function a Gaussian's standard deviation of 0.27 meV, which is four spacings of the lower half of the modes. The modes have Bose–Einstein statistics, and the structure is frozen at every temperature. Anharmonicity, the long free paths of sound waves, any electrons' heat and a film's interfaces are left out.", "known_error": "It usually reads low, and it failed its check on changes. For about 35 chalcogenide glasses and films at room temperature, it gave a median of about 0.75 of the measured value, and 0.6 to 1.15 for eight in ten. Most bulk selenides read about 0.7, as did Ge₂Sb₂Te₅, the best-measured film, while one laboratory's films and two Te-rich glasses mostly read high. It followed the changes among bulk Ge–Ga–Se glasses, but among like tellurides it did worse than assuming none. Other temperatures are unchecked, and many such glasses soften or crystallise below 600 K.", "at_300_k_w_per_m_k": 0.156, "along_x_y_and_z_at_300_k_w_per_m_k": [0.182, 0.135, 0.151], "by_temperature_w_per_m_k": {"100 K": 0.145, "150 K": 0.152, "200 K": 0.154, "250 K": 0.156, "300 K": 0.156, "400 K": 0.157, "500 K": 0.157, "600 K": 0.158}}, "dielectric_response": {"method": "Perturbation theory in r²SCAN+rVV10 by our DFT code, on one shifted k-point, with the ions' part from the harmonic modes at Γ. One soft mode can dominate that part in a cell.", "known_error": "These weren't checked against measurements, and defect levels in a quenched cell's gap can inflate them. In 99 chalcogenide cells the electronic constant was a median 6% above that of a method in VASP, and the static one 9%. In this cell, the program warned that the k-points may be too few for this response.", "electronic_dielectric_constant": 17.3, "static_dielectric_constant": 48.2, "mean_born_charges_e": {"Sb": 3.75, "Se": -2.58, "Te": -1.47}}, "notes_on_the_results": {"remarks": ["1 of the 6 melts showed Bragg peaks at first, and ended amorphous only when cooled again, faster.", "1 of the 6 melts ended with crystallites or stacked layers, and is left out."]}, "run_times": ["r²SCAN+rVV10 relaxation, perturbation theory with a field and Allen–Feldman sums in our DFT code (100 atoms): 3,480 s on 16 vCPUs (AMD EPYC)."]}